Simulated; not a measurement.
{"series": "Responses to fields and strains: AlN with 8 Ca on cation sites and 8 Hf on cation sites, in a cell of 48 formula units, as a film", "what_changes": "the strain", "about": "These values are gathered from the members' own records, and the series may have further members that aren't given here. A pair of members is compared in the methods that have both. The methods disagree on it if two put it in opposite orders, each by more than any stated margin, and it's otherwise too close to tell if one is within that margin. Signs are counted likewise. A percentage is null where the mean size is within the margin. Agreement between methods doesn't show that they're right.", "quantities": [{"quantity": "the wurtzite phase's static permittivity along c", "methods_and_checks": ["DFT, for one domain at 0 K, from structures that the learned potential PET-MAD proposed. Each functional has its own relaxations. Against measurements, the static permittivity of stress-free cells in r²SCAN+rVV10 had errors of −35 to +15% (9 values) in AlN and its alloys."], "members": [{"member": "-3%", "r²SCAN+rVV10": 11.28, "r²SCAN": 11.38, "PBEsol": 11.96, "LDA": 11.68}, {"member": "-2%", "r²SCAN+rVV10": 11.64, "r²SCAN": 11.79, "PBEsol": 12.31, "LDA": 12.0}, {"member": "-1%", "r²SCAN+rVV10": 12.1, "r²SCAN": 12.34, "PBEsol": 12.78, "LDA": 12.43}, {"member": "0%", "r²SCAN+rVV10": 12.53, "r²SCAN": 12.86, "PBEsol": 13.26, "LDA": 12.88}, {"member": "1%", "r²SCAN+rVV10": 12.84, "r²SCAN": 13.13, "PBEsol": 13.69, "LDA": 13.31}, {"member": "2%", "r²SCAN+rVV10": 13.11, "r²SCAN": 13.28, "PBEsol": 14.11, "LDA": 13.79}, {"member": "3%", "r²SCAN+rVV10": 13.46, "r²SCAN": 13.5, "PBEsol": 14.66, "LDA": 14.44}], "agreement": {"margin": 0.05, "all methods": {"on_each_member's_sign": {"agree": 7, "disagree": 0}, "on_each_pair's_order": {"agree": 21, "disagree": 0}}, "r²SCAN against r²SCAN+rVV10": {"on_each_member's_sign": {"agree": 7, "disagree": 0}, "on_each_pair's_order": {"agree": 21, "disagree": 0}, "mean_difference": 0.189, "mean_absolute_difference_as_percent_of_the_mean_size": 1.5, "mean_absolute_difference_in_changes_between_members_as_percent_of_their_mean_size": 13.1}, "PBEsol against r²SCAN+rVV10": {"on_each_member's_sign": {"agree": 7, "disagree": 0}, "on_each_pair's_order": {"agree": 21, "disagree": 0}, "mean_difference": 0.83, "mean_absolute_difference_as_percent_of_the_mean_size": 6.7, "mean_absolute_difference_in_changes_between_members_as_percent_of_their_mean_size": 23.5}, "LDA against r²SCAN+rVV10": {"on_each_member's_sign": {"agree": 7, "disagree": 0}, "on_each_pair's_order": {"agree": 21, "disagree": 0}, "mean_difference": 0.51, "mean_absolute_difference_as_percent_of_the_mean_size": 4.1, "mean_absolute_difference_in_changes_between_members_as_percent_of_their_mean_size": 26.6}}}, {"quantity": "the wurtzite phase's e33, in C/m²", "methods_and_checks": ["DFT, for one domain at 0 K, from structures that the learned potential PET-MAD proposed. Each functional has its own relaxations. Against measurements, the constants e of stress-free cells in r²SCAN+rVV10 had errors of −13 to +24% (14 values) in AlN and its alloys."], "members": [{"member": "-3%", "r²SCAN+rVV10": 1.05, "r²SCAN": 0.97, "PBEsol": 1.1, "LDA": 1.19}, {"member": "-2%", "r²SCAN+rVV10": 1.31, "r²SCAN": 1.21, "PBEsol": 1.36, "LDA": 1.47}, {"member": "-1%", "r²SCAN+rVV10": 1.53, "r²SCAN": 1.42, "PBEsol": 1.61, "LDA": 1.74}, {"member": "0%", "r²SCAN+rVV10": 1.74, "r²SCAN": 1.61, "PBEsol": 1.85, "LDA": 2.0}, {"member": "1%", "r²SCAN+rVV10": 1.97, "r²SCAN": 1.83, "PBEsol": 2.11, "LDA": 2.27}, {"member": "2%", "r²SCAN+rVV10": 2.23, "r²SCAN": 2.11, "PBEsol": 2.41, "LDA": 2.58}, {"member": "3%", "r²SCAN+rVV10": 2.53, "r²SCAN": 2.41, "PBEsol": 2.76, "LDA": 2.95}], "agreement": {"margin": 0.015, "all methods": {"on_each_member's_sign": {"agree": 7, "disagree": 0}, "on_each_pair's_order": {"agree": 21, "disagree": 0}}, "r²SCAN against r²SCAN+rVV10": {"on_each_member's_sign": {"agree": 7, "disagree": 0}, "on_each_pair's_order": {"agree": 21, "disagree": 0}, "mean_difference": -0.114, "mean_absolute_difference_as_percent_of_the_mean_size": 6.5, "mean_absolute_difference_in_changes_between_members_as_percent_of_their_mean_size": 3.7}, "PBEsol against r²SCAN+rVV10": {"on_each_member's_sign": {"agree": 7, "disagree": 0}, "on_each_pair's_order": {"agree": 21, "disagree": 0}, "mean_difference": 0.12, "mean_absolute_difference_as_percent_of_the_mean_size": 6.8, "mean_absolute_difference_in_changes_between_members_as_percent_of_their_mean_size": 12.8}, "LDA against r²SCAN+rVV10": {"on_each_member's_sign": {"agree": 7, "disagree": 0}, "on_each_pair's_order": {"agree": 21, "disagree": 0}, "mean_difference": 0.263, "mean_absolute_difference_as_percent_of_the_mean_size": 14.9, "mean_absolute_difference_in_changes_between_members_as_percent_of_their_mean_size": 19.5}}}, {"quantity": "the wurtzite phase's d33 with its plane clamped, in pm/V", "methods_and_checks": ["DFT, for one domain at 0 K, from structures that the learned potential PET-MAD proposed. Each functional has its own relaxations. Against measurements, the constants d of stress-free cells in r²SCAN+rVV10 had errors of −22 to +28% (9 values) in AlN and its alloys."], "members": [{"member": "-3%", "r²SCAN+rVV10": 3.65, "r²SCAN": 3.37, "PBEsol": 4.04, "LDA": 4.21}, {"member": "-2%", "r²SCAN+rVV10": 4.93, "r²SCAN": 4.58, "PBEsol": 5.5, "LDA": 5.73}, {"member": "-1%", "r²SCAN+rVV10": 6.29, "r²SCAN": 5.83, "PBEsol": 7.15, "LDA": 7.46}, {"member": "0%", "r²SCAN+rVV10": 7.77, "r²SCAN": 7.18, "PBEsol": 9.04, "LDA": 9.42}, {"member": "1%", "r²SCAN+rVV10": 9.57, "r²SCAN": 8.91, "PBEsol": 11.33, "LDA": 11.8}, {"member": "2%", "r²SCAN+rVV10": 11.85, "r²SCAN": 11.12, "PBEsol": 14.34, "LDA": 14.93}, {"member": "3%", "r²SCAN+rVV10": 14.79, "r²SCAN": 13.88, "PBEsol": 18.5, "LDA": 19.35}], "agreement": {"margin": 0.05, "all methods": {"on_each_member's_sign": {"agree": 7, "disagree": 0}, "on_each_pair's_order": {"agree": 21, "disagree": 0}}, "r²SCAN against r²SCAN+rVV10": {"on_each_member's_sign": {"agree": 7, "disagree": 0}, "on_each_pair's_order": {"agree": 21, "disagree": 0}, "mean_difference": -0.569, "mean_absolute_difference_as_percent_of_the_mean_size": 6.8, "mean_absolute_difference_in_changes_between_members_as_percent_of_their_mean_size": 5.6}, "PBEsol against r²SCAN+rVV10": {"on_each_member's_sign": {"agree": 7, "disagree": 0}, "on_each_pair's_order": {"agree": 21, "disagree": 0}, "mean_difference": 1.58, "mean_absolute_difference_as_percent_of_the_mean_size": 18.8, "mean_absolute_difference_in_changes_between_members_as_percent_of_their_mean_size": 29.1}, "LDA against r²SCAN+rVV10": {"on_each_member's_sign": {"agree": 7, "disagree": 0}, "on_each_pair's_order": {"agree": 21, "disagree": 0}, "mean_difference": 2.01, "mean_absolute_difference_as_percent_of_the_mean_size": 23.9, "mean_absolute_difference_in_changes_between_members_as_percent_of_their_mean_size": 34.9}}}, {"quantity": "the wurtzite phase's thickness coupling kt², in %", "methods_and_checks": ["DFT, for one domain at 0 K, from structures that the learned potential PET-MAD proposed. Each functional has its own relaxations. Against measurements, the coupling of stress-free cells in r²SCAN+rVV10 had errors of −4 to +94% (7 values) in AlN and its alloys."], "members": [{"member": "-3%", "r²SCAN+rVV10": 3.7, "r²SCAN": 3.1, "PBEsol": 4.0, "LDA": 4.6}, {"member": "-2%", "r²SCAN+rVV10": 5.9, "r²SCAN": 5.0, "PBEsol": 6.4, "LDA": 7.3}, {"member": "-1%", "r²SCAN+rVV10": 8.3, "r²SCAN": 7.0, "PBEsol": 9.3, "LDA": 10.6}, {"member": "0%", "r²SCAN+rVV10": 10.9, "r²SCAN": 9.2, "PBEsol": 12.5, "LDA": 14.2}, {"member": "1%", "r²SCAN+rVV10": 14.2, "r²SCAN": 12.3, "PBEsol": 16.5, "LDA": 18.5}, {"member": "2%", "r²SCAN+rVV10": 18.6, "r²SCAN": 16.6, "PBEsol": 21.6, "LDA": 24.0}, {"member": "3%", "r²SCAN+rVV10": 23.9, "r²SCAN": 21.8, "PBEsol": 28.2, "LDA": 30.8}], "agreement": {"margin": 0.15, "all methods": {"on_each_member's_sign": {"agree": 7, "disagree": 0}, "on_each_pair's_order": {"agree": 21, "disagree": 0}}, "r²SCAN against r²SCAN+rVV10": {"on_each_member's_sign": {"agree": 7, "disagree": 0}, "on_each_pair's_order": {"agree": 21, "disagree": 0}, "mean_difference": -1.5, "mean_absolute_difference_as_percent_of_the_mean_size": 12.3, "mean_absolute_difference_in_changes_between_members_as_percent_of_their_mean_size": 7.9}, "PBEsol against r²SCAN+rVV10": {"on_each_member's_sign": {"agree": 7, "disagree": 0}, "on_each_pair's_order": {"agree": 21, "disagree": 0}, "mean_difference": 1.86, "mean_absolute_difference_as_percent_of_the_mean_size": 15.2, "mean_absolute_difference_in_changes_between_members_as_percent_of_their_mean_size": 19.9}, "LDA against r²SCAN+rVV10": {"on_each_member's_sign": {"agree": 7, "disagree": 0}, "on_each_pair's_order": {"agree": 21, "disagree": 0}, "mean_difference": 3.5, "mean_absolute_difference_as_percent_of_the_mean_size": 28.7, "mean_absolute_difference_in_changes_between_members_as_percent_of_their_mean_size": 30.5}}}, {"quantity": "the wurtzite phase's C33, in GPa", "methods_and_checks": ["DFT, for one domain at 0 K, from structures that the learned potential PET-MAD proposed. Each functional has its own relaxations. Against measurements, the stiffness of stress-free cells in r²SCAN+rVV10 had errors of −16 to +14% (19 values) in AlN and its alloys."], "members": [{"member": "-3%", "r²SCAN+rVV10": 289.0, "r²SCAN": 288.0, "PBEsol": 271.0, "LDA": 283.0}, {"member": "-2%", "r²SCAN+rVV10": 265.0, "r²SCAN": 265.0, "PBEsol": 248.0, "LDA": 257.0}, {"member": "-1%", "r²SCAN+rVV10": 244.0, "r²SCAN": 243.0, "PBEsol": 225.0, "LDA": 233.0}, {"member": "0%", "r²SCAN+rVV10": 224.0, "r²SCAN": 224.0, "PBEsol": 205.0, "LDA": 212.0}, {"member": "1%", "r²SCAN+rVV10": 206.0, "r²SCAN": 206.0, "PBEsol": 186.0, "LDA": 192.0}, {"member": "2%", "r²SCAN+rVV10": 189.0, "r²SCAN": 190.0, "PBEsol": 168.0, "LDA": 173.0}, {"member": "3%", "r²SCAN+rVV10": 171.0, "r²SCAN": 173.0, "PBEsol": 149.0, "LDA": 152.0}], "agreement": {"margin": 1.5, "all methods": {"on_each_member's_sign": {"agree": 7, "disagree": 0}, "on_each_pair's_order": {"agree": 21, "disagree": 0}}, "r²SCAN against r²SCAN+rVV10": {"on_each_member's_sign": {"agree": 7, "disagree": 0}, "on_each_pair's_order": {"agree": 21, "disagree": 0}, "mean_difference": 0.143, "mean_absolute_difference_as_percent_of_the_mean_size": 0.3, "mean_absolute_difference_in_changes_between_members_as_percent_of_their_mean_size": 2.4}, "PBEsol against r²SCAN+rVV10": {"on_each_member's_sign": {"agree": 7, "disagree": 0}, "on_each_pair's_order": {"agree": 21, "disagree": 0}, "mean_difference": -19.4, "mean_absolute_difference_as_percent_of_the_mean_size": 8.6, "mean_absolute_difference_in_changes_between_members_as_percent_of_their_mean_size": 4.0}, "LDA against r²SCAN+rVV10": {"on_each_member's_sign": {"agree": 7, "disagree": 0}, "on_each_pair's_order": {"agree": 21, "disagree": 0}, "mean_difference": -12.3, "mean_absolute_difference_as_percent_of_the_mean_size": 5.4, "mean_absolute_difference_in_changes_between_members_as_percent_of_their_mean_size": 10.7}}}]}